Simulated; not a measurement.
{"formula": "C8H8BrNO2", "space_group": "P2_1", "property": "spin–orbit splittings at the band edges", "method": {"name": "r²SCAN with spin–orbit coupling", "program": "dft", "known_error": "In our tests on 11 semiconductors with no atom heavier than tellurium, r²SCAN's split-off energies were typically 5% under the measured ones (in Carrier and Wei, arXiv:cond-mat/0403409), while its gaps are usually too narrow, and its spin splittings have had only one test against measurement (Sakano et al., arXiv:1205.3005)."}, "notes": ["The bands, and so the gap, were made self-consistent with spin–orbit coupling, with no atom moved.", "Coordinates of k are in the reciprocal axes of the conventional cell.", "The remaining notes are on the crystal's structure and ground state.", "In a crystal of molecules, the gap in r²SCAN+rVV10 was typically 35 to 45% narrower than by G₀W₀ in our tests."], "values": {"r²SCAN_gap_without_the_coupling_eV": 2.6, "r²SCAN_gap_with_the_coupling_eV": 2.6, "valence_top_at": "near k = (0.37, 0, 0)", "conduction_bottom_at": "near k = (0, 0.33, 0)", "valence_spin_splitting_meV": 3, "conduction_spin_splitting_meV": 0}, "structure": {"cell": {"a": 3.81, "b": 9.114, "c": 11.764, "beta": 98.05}, "sites": [["C", "2a", 0.0077, 0, 0.205], ["C", "2a", 0.05, 0.082, 0.3062], ["C", "2a", 0.104, 0.0595, 0.1064], ["C", "2a", 0.1771, 0.2231, 0.3074], ["C", "2a", 0.2446, 0.2024, 0.1044], ["C", "2a", 0.2738, 0.286, 0.2072], ["C", "2a", 0.4077, 0.4364, 0.2101], ["C", "2a", 0.4998, 0.1562, 0.6853], ["H", "2a", 0.0662, -0.0033, 0.0275], ["H", "2a", 0.1025, 0.3904, 0.7969], ["H", "2a", 0.2085, 0.2867, 0.3857], ["H", "2a", 0.2139, 0.1574, 0.685], ["H", "2a", 0.3755, 0.1788, 0.9447], ["H", "2a", 0.3704, 0.7207, 0.2426], ["H", "2a", 0.4824, 0.3466, 0.0094], ["H", "2a", 0.4349, 0.6987, 0.3954], ["O", "2a", 0.3711, 0.508, 0.3073], ["O", "2a", 0.4597, 0.9954, 0.8675], ["N", "2a", 0.3318, 0.2551, 0.0038], ["Br", "2a", 0.0702, 0.4975, 0.5569]], "relaxed_in": "r²SCAN+rVV10", "starting_structure": "a measured one from the Crystallography Open Database"}, "ground_state": {"method": "r²SCAN+rVV10", "program": "dft", "energy_above_hull_meV_per_atom": 258, "magnetic_order": "none"}, "notes_on_the_results": {"notes": ["Without the coupling, neither edge is a threefold level that lies clear of the other bands, so no split-off energy is given.", "Spins at the valence edge: the band's two branches lie 3.4 meV apart. The edge is a valley away from the k-points at which time reversal makes them meet, so it has no linear coefficient.", "Spins at the conduction edge: the band's two branches lie within 1 meV of each other. The edge lies 0.115 Å⁻¹ from the zone-boundary point k = (0, 0.5, 0), where time reversal makes them meet, and 11 meV lower than the band there. That is more than the splitting, so the edge has been moved by something else, and no linear coefficient describes it.", "The remaining notes are on the crystal's structure and ground state.", "Its volume ends 8% smaller than in the measured structure from which it began. The calculation leaves out thermal and zero-point expansion."]}, "run_times": {"this_property": ["r²SCAN single point (40 atoms, 24 k-points): 16 s on 4 vCPUs (AMD EPYC).", "r²SCAN single point (40 atoms, 108 k-points): 15 s on 16 vCPUs (AMD EPYC).", "r²SCAN single point with band energies, 2 runs (40 atoms, 24 k-points): 11 s (bands at 25 k-points) and 24 s (bands at 88 k-points) on 16 vCPUs (AMD EPYC).", "r²SCAN+SOC single point with band energies (40 atoms, 24 k-points, with a search for the band edges over many further k-points): 1.8 min on 16 vCPUs (AMD EPYC).", "Together these used 43 vCPU-minutes."]}}